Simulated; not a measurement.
{"formula": "LaAu3In4", "space_group": "P4/mmm", "property": "electric field gradients and quadrupole couplings", "method": {"name": "r²SCAN", "program": "dft", "known_error": "These runs use's own PAW data, which differ from the ground state's."}, "notes": ["The gradients are for atoms at rest. Vzz is the tensor's principal value of largest size. A coupling is the size of eQVzz/h, for the isotope's tabulated quadrupole moment Q (Stone, IAEA, INDC(NDS)-0833, 2021). A site's number counts its element's sites in the structure's order.", "Spin–orbit coupling is left out, which can move the gradients at and beside Au and In. In our tests it moved some heavy elements' by next to nothing, and Bi's in Bi₂Se₃ by over half."], "caution": "Some of these results are doubtful; see the notes after them.", "structure": {"cell": {"a": 4.527, "c": 9.305}, "sites": [["La", "1a", 0, 0, 0], ["Au", "1b", 0, 0, 0.5], ["Au", "2h", 0.5, 0.5, 0.1437], ["In", "4i", 0, 0.5, 0.3191]], "relaxed_in": "r²SCAN", "starting_structure": "a calculated one from the Alexandria database"}, "values": {"sites": {"La": {"Vzz_1e21_V_per_m2": 10.9, "asymmetry": 0.0, "isotope": "139La", "quadrupole_coupling_size_MHz": 54.5, "highest_NQR_line_MHz": 11.7}, "Au1": {"Vzz_1e21_V_per_m2": 5.01, "asymmetry": 0.0, "Vzz_axis": "along c", "isotope": "197Au", "quadrupole_coupling_size_MHz": 66.3, "highest_NQR_line_MHz": 33.1}, "Au2": {"Vzz_1e21_V_per_m2": -15.7, "asymmetry": 0.0, "Vzz_axis": "along c (towards a neighbouring Au)", "isotope": "197Au", "quadrupole_coupling_size_MHz": 207, "highest_NQR_line_MHz": 104}, "In": {"Vzz_1e21_V_per_m2": -2.35, "asymmetry": 0.29, "isotope": "115In", "quadrupole_coupling_size_MHz": 43.9, "highest_NQR_line_MHz": 7.26}}}, "ground_state": {"method": "r²SCAN", "program": "dft", "energy_above_hull_meV_per_atom": 2, "magnetic_order": "none"}, "notes_on_the_results": {"notes": ["At Au1, a coarser mesh of k-points changes the gradient by 9%.", "By Löwdin's projections in the DFT code, Au1's d orbitals hold 9.59 electrons, and dxy + dx²−y² − (dxz + dyz)/2 − dz² is 0.00, with z along the axis of Vzz; Au2's d orbitals hold 9.62 electrons, and dxy + dx²−y² − (dxz + dyz)/2 − dz² is −0.01, with z along the axis of Vzz. These counts move charge from anions to cations, so they compare only between sites with like neighbours, and to about 0.03 electron. A positive imbalance makes Vzz more positive, but uneven p orbitals, which aren't counted, often outweigh it.", "The gradient at Au1 and Au2 is less sure than the known error says. Those of linear gold(I) were 11 to 38% too small, and those of square-planar gold(III) up to 1.9 mm/s off, most of all where the measured one is near zero.", "At La and In, a coarser mesh of k-points may change the gradient by up to a quarter, or by 0.04 × 10²¹ V/m² where it is small."]}, "run_times": {"this_property": ["r²SCAN single point with electric field gradients (8 atoms, 1,944 k-points): 1.9 min on 4 vCPUs (Intel Xeon).", "r²SCAN single point with electric field gradients on a coarser k-mesh as a check (8 atoms, 968 k-points): 50 s on 4 vCPUs (Intel Xeon).", "r²SCAN single point (8 atoms, 486 k-points): 26 s on 4 vCPUs (AMD EPYC).", "Together these used 13 vCPU-minutes."]}}